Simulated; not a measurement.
{"formula": "BaNiTeO6", "space_group": "P312", "property": "second-order optical susceptibility", "method": {"name": "r²SCAN perturbation theory to third order, for the electrons at low frequency with the ions held, on the structure from r²SCAN+U (U = 2.4 eV on Ni)", "program": "The DFT code, with our own scripts for the figures over directions", "known_error": "In our tests on 17 crystals with gaps over 1.5 eV in r²SCAN, a main entry was typically 15% from the one measured with infrared light and at worst 3 times it, in NaNO₂, and small entries were far rougher."}, "notes": ["The response has local fields but no excitons, and keeps r²SCAN's own gap, which is about 1.7 eV on its k-mesh, though a mesh can miss the band edges.", "d is half of χ⁽²⁾, in Voigt's notation with x along a and z along c. Symmetry, and Kleinman's at low frequency, gives the entries that aren't listed, and all change sign in the inverted crystal.", "A powder's d is Kurtz and Perry's root mean square over orientations, which ignores phase matching. The largest d is a size, without its sign.", "Miller's ratio is the powder's d over the cube of the mean linear susceptibility.", "A direction in square brackets is a lattice vector's.", "The values leave out spin–orbit coupling.", "The remaining notes are on the crystal's structure and ground state.", "In a compound of low-spin Fe, Co or Ni without moments, the gap in r²SCAN+U can be too wide as well as too narrow."], "structure": {"cell": {"a": 5.041, "c": 5.86}, "sites": [["Ba", "1a", 0, 0, 0], ["Ni", "1d", "1/3", "2/3", 0.5], ["Te", "1f", "2/3", "1/3", 0.5], ["O", "6l", 0.0077, 0.3851, 0.6831]], "relaxed_in": "r²SCAN+U (U = 2.4 eV on Ni)", "starting_structure": "a calculated one from the Alexandria database"}, "values": {"powder_d_pm_per_V": 8.71, "largest_d_with_pump_and_harmonic_polarised_alike_pm_per_V": 12.6, "light_polarised_for_that_d": "along [1 −1 0]", "d_pm_per_V": {"d22": 12.6}, "refractive_indices_for_light_polarised": {"across c": 2.313, "along c": 1.861}, "miller_ratio_pm_per_V": 0.169}, "ground_state": {"method": "r²SCAN+U", "program": "dft", "energy_above_hull_meV_per_atom": 14, "magnetic_order": "none"}, "notes_on_the_results": {"notes": ["The third order and the refractive indices are calculated without the U, so their gap is usually narrower than the ground state's, and the electrons' response may be too large. With the U the electrons' mean linear susceptibility is 3.67, against 3.72 without it, which by Miller's rule would multiply χ⁽²⁾ by about 0.96. The tests that give the known error had no crystal that needs a U."]}, "run_times": {"this_property": ["r²SCAN DFPT Raman tensors and χ⁽²⁾ with their ground state (9 atoms, 100 k-points, 180-point k-mesh for the density and further k-points of its own for the field's response): 57 s on 16 vCPUs (AMD EPYC)."]}}